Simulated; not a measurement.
{"series": "Guests put into the same voids of amorphous Ru₇₂B₂₈, in which only the guest changes", "guest": "V", "host": "amorphous Ru₇₂B₂₈", "what": "One extra V atom, put in turn into each cell's roomiest void and the roomiest that lies 4.5 Å or more from that, and the lowest way that was found out of the place in which it comes to rest. That can be the site of a host atom, which it has pushed away. These are single hops, often uphill or with neighbours moving too, and not a path across the film.", "method": "Plane-wave PAW DFT in our DFT code, in neutral cells at the host's own lattice, with a Gaussian smearing of 0.1 eV and no vibrational terms. r²SCAN relaxed the atoms to about 0.025 eV/Å, and ran climbing-image elastic bands to 0.06, at the one k-point (¼, ¼, ¼) and without the program's default test that a top has only one unstable direction. Its energies are single points with a search for lower electronic states, on a shifted 2×2×2 mesh, with a smooth cutoff centred on 510 eV, and are extrapolated to no smearing. PBEsol and RPBE have the same structures, scaled to the host's volume in that functional, with no relaxation or search of their own, so a very low barrier can come out negative. They start from r²SCAN's state, or for a foreign guest from V to Ni afresh, with a moment on it.", "search": "The learned potential PET-MAD-S 1.6 let the guest fall, up to six times, to any lower state that it found within 2 Å or behind a barrier under 0.3 eV. It then pulled it in up to 16 directions until it rested in a well 2 Å or more away, and relaxed up to six of those paths. r²SCAN ran up to four of the lowest. From r²SCAN's start, another learned potential then made bands to up to 32 points around the guest, and r²SCAN ran up to three of the lowest. Where r²SCAN met a lower start, both searches proposed again from there, for up to six rounds in all. r²SCAN's lowest band from the last start that moves the guest 1.8 Å or more is given, with any that ends in a well preferred.", "definitions": "The solution energy is the cell's with the guest, less the host's and that of an atom of the guest's element. Where the host relaxed to a lower state once the guest was taken out, that state is the reference (host_settled_by_eV). The barrier is the path's top over its start, and the top over the element is the sum of those two. Any settling of the glass along the path counts in its top and end. An element's reference is its crystal, relaxed in each functional: body-centred cubic V. A rate is (kT/h) exp(−barrier/kT), with that prefactor assumed, for a guest that is already at the start. It ignores the hop back, and so is no rate of diffusion. Neighbours lie within 0.45 Å of the sum of the two covalent radii. Charges and volumes are Bader's, and are null where the program warned of unstable basins at or beside the guest, and for Be, whose charges proved erratic. Moments are Hirshfeld's, and in a host that is otherwise no magnet a small one on the cell alone may be an artefact. atoms_near lists those within 3.6 Å of the guest, by their x, y and z from it in Å. band is at the one k-point, and gives each image's distance of the guest from its start in Å, and its energy in eV. Of the other bands, an unfinished one was usually stopped as too high, so its top is no saddle, and one to no well ends under 0.05 eV below its top. band's_warnings are the program's own codes. estimated_change_at_a_relaxed_volume_eV comes from the pressures and the bulk modulus, and isn't included in any value.", "lab_check": "This missed its check. In 16 scored cases in Pd–Cu–Si and Fe–Ni–B glasses, the main method's mean barrier was on average 58% from the measured activation energy of diffusion (as tabulated by Faupel et al., Rev. Mod. Phys., 2003), and too low in all, where our mark was 25%. So these single hops' barriers and rates shouldn't be taken for those of long-range diffusion. Changes between guests in one glass were off by a mean of 0.84 eV, or 95% of their measured size, and 29 of the 45 over 0.3 eV had the right sign. No solution energy was checked.", "known_errors": "Sites differ, so in nitrides and carbides a case's mean solution energy has a standard error of about 0.24 eV (34% of its typical size), and its mean barrier one of 0.23 eV (18%). In other hosts those are 0.16 eV (26%) and 0.18 eV (16%). A missed path leaves a barrier too high, and a missed site leaves a solution energy too high and usually its barrier too low. A settling of the glass that no run exposed counts as binding, and leaves a solution energy too low. The later rounds of the search lowered the first round's top by over 0.1 eV in 161 of 791 voids. In 5% of hops the motion across the top is chiefly the host's, so the barrier of the guest's own step may differ. In 15 cases, a search twice as hard from another seed moved 90 solution energies by a mean of 0.24 eV (31% of their mean size): 22 down and 14 up by over 0.1 eV, and at worst by 2.0. It moved 88 barriers by a mean of 0.29 eV (22% of their mean size): 22 down and 24 up by over 0.1 eV, and at worst by 2.5. It moved those 15 cases' mean barriers by a mean of 0.16 eV (12% of their mean size). Going from the one k-point to the mesh moved 1309 barriers of voids and vacancies by a mean of 0.05 eV (5% of their mean size), and a 3×3×3 mesh then moved 16 voids' barriers by a mean of 0.02 eV (1% of their mean size). VASP's r²SCAN, on the same structures, differed from 23 barriers by a mean of 0.005 eV (0.5% of their mean size). The test of a top's order left 13 voids' barriers unchanged, 12 of them in metallic glasses. Three more, in trial cells of nitrides, gave no comparison, as the repeat found a lower start. No larger cell was tried.", "the_host": {"cells": "3 periodic cells with no surface, chosen from four or five for a low energy and no strong Bragg peak, though so small a cell can be partly ordered or demixed. Learned potentials quenched them from the melt (NEP89, under 1 GPa, at about 10, 40 and 600 K/ps). The learned PET-MAD-S 1.6 annealed each briefly and kept whichever of 270 or more local disturbances, swaps of unlike atoms among them, lowered it, and r²SCAN relaxed it to about zero stress. Such a glass can still settle further, and a deposited film can be more porous, less pure or crystalline.", "atoms_in_a_cell": {"B": 30, "Ru": 78}, "in_r²SCAN_without_spin": {"density_g_cm3": 10.73, "one_cell's_rough_bulk_modulus_GPa": 310, "states_at_the_Fermi_level_per_eV_and_atom": 0.76, "mean_Bader_charges_e": {"B": -0.12, "Ru": 0.05}}}, "over_the_voids": {"solution_energy_eV": {"count": 6, "mean": {"PBEsol": -0.53, "RPBE": -0.5}, "r²SCAN's_range": [-1.24], "r²SCAN's_standard_error": 0.21, "methods'_agreement_beyond_0.05_eV": {"on_each_member's_sign": {"agree": 4, "disagree": 0, "too_close_to_tell": 2}, "on_each_pair's_order": {"agree": 11, "disagree": 0, "too_close_to_tell": 4}}}, "barrier_eV": {"count": 6, "mean": {"r²SCAN": 1.66, "PBEsol": 1.78, "RPBE": 1.57}, "r²SCAN's_standard_error": 0.18, "methods'_agreement_beyond_0.05_eV": {"on_each_member's_sign": {"agree": 6, "disagree": 0}, "on_each_pair's_order": {"agree": 14, "disagree": 0, "too_close_to_tell": 1}}}, "top_over_the_element_eV": {"count": 6, "mean": {"r²SCAN": 1.02, "RPBE": 1.07}, "r²SCAN's_range": [0.46], "r²SCAN's_standard_error": 0.18, "methods'_agreement_beyond_0.05_eV": {"on_each_member's_sign": {"agree": 6, "disagree": 0}, "on_each_pair's_order": {"agree": 13, "disagree": 0, "too_close_to_tell": 2}}}}, "voids": [{"cell": 1, "took_the_site_of_a_host_atom": "Ru", "solution_energy_eV": {"r²SCAN": -0.48, "PBEsol": -0.45, "RPBE": -0.39}, "end_over_start_eV": {"PBEsol": 1.65, "RPBE": 1.51}, "log10_of_the_hop's_rate_per_s": {"100 °C": {"r²SCAN": -17.3, "PBEsol": -20.3, "RPBE": -16.3, "spread": 4.0}, "400 °C": {"r²SCAN": -3.6, "PBEsol": -5.3, "RPBE": -3.0, "spread": 2.3}}, "in_r²SCAN": {"start's_distance_from_the_void_Å": 2.2, "at_the_start": {"neighbours": {"B": {"count": 3, "shortest_Å": 2.3, "mean_Å": 2.39}, "Ru": {"count": 11, "shortest_Å": 2.62, "mean_Å": 2.79}}, "charge_e": 1.24, "volume_Å³": 9.3, "moment_μB": 0.0}, "host_atoms_displaced_over_1_Å_at_the_start": {"B": 1, "Ru": 1}, "rise_in_the_cell's_pressure_on_insertion_GPa": 3.14, "estimated_change_at_a_relaxed_volume_eV": {"solution_energy": -0.12, "barrier": -0.14}, "at_the_top": {"neighbours": {"B": {"count": 2, "shortest_Å": 2.2, "mean_Å": 2.3}, "Ru": {"count": 12, "shortest_Å": 2.24, "mean_Å": 2.83}}, "charge_e": 1.16, "volume_Å³": 8.8, "moment_μB": 0.0}, "moving_most_across_the_top": "the guest", "at_the_end": {"neighbours": {"B": {"count": 2, "shortest_Å": 2.3, "mean_Å": 2.41}, "Ru": {"count": 10, "shortest_Å": 2.37, "mean_Å": 2.64}}, "charge_e": 1.17, "volume_Å³": 8.6, "moment_μB": 0.0}, "jump_Å": 2.42, "neighbours_left_behind": 7, "other_atoms_that_moved_over_1_Å": ["Ru 2.7", "B 2.4"], "band": [[0.0, 0.0], [0.2, 0.4], [0.4, 0.81], [0.8, 1.69], [1.5, 2.41], [2.0, 1.84], [2.4, 1.54]], "other_bands'_tops_eV": ["2.42", "2.93", "2.19 (to no well)"], "proposed_paths_that_gave_no_band": 2, "moved_with_spin": true, "rise_in_the_cell's_pressure_from_start_to_top_GPa": 1.44}}, {"cell": 1, "barrier_eV": {"PBEsol": 1.57, "RPBE": 1.35}, "end_over_start_eV": {"PBEsol": 1.24, "RPBE": 1.23}, "log10_of_the_hop's_rate_per_s": {"100 °C": {"r²SCAN": -6.1, "PBEsol": -8.3, "RPBE": -5.4, "spread": 2.9}, "400 °C": {"r²SCAN": 2.6, "PBEsol": 1.4, "RPBE": 3.0, "spread": 1.6}}, "in_r²SCAN": {"start's_distance_from_the_void_Å": 0.9, "at_the_start": {"neighbours": {"B": {"count": 3, "shortest_Å": 2.26, "mean_Å": 2.46}, "Ru": {"count": 10, "shortest_Å": 2.34, "mean_Å": 2.65}}, "charge_e": 1.21, "volume_Å³": 8.3, "moment_μB": 0.0}, "host_atoms_displaced_over_1_Å_at_the_start": {"B": 1, "Ru": 1}, "rise_in_the_cell's_pressure_on_insertion_GPa": 2.95, "estimated_change_at_a_relaxed_volume_eV": {"solution_energy": -0.1, "barrier": -0.1}, "at_the_top": {"neighbours": {"B": {"count": 2, "shortest_Å": 2.44, "mean_Å": 2.47}, "Ru": {"count": 10, "shortest_Å": 2.24, "mean_Å": 2.71}}, "charge_e": 1.19, "volume_Å³": 8.8, "moment_μB": 0.0}, "moving_most_across_the_top": "Ru, 2.6 Å from the guest", "at_the_end": {"neighbours": {"B": {"count": 4, "shortest_Å": 2.19, "mean_Å": 2.45}, "Ru": {"count": 9, "shortest_Å": 2.33, "mean_Å": 2.6}}, "charge_e": 1.18, "volume_Å³": 8.2, "moment_μB": 0.0}, "jump_Å": 2.07, "neighbours_left_behind": 6, "other_atoms_that_moved_over_1_Å": ["Ru 1.4", "Ru 1.3"], "band": [[0.0, 0.0], [0.1, 0.13], [0.5, 0.95], [1.0, 1.31], [1.4, 1.31], [1.6, 1.42], [1.6, 1.34], [1.9, 1.36], [1.9, 1.26], [2.0, 1.1], [2.1, 1.06]], "other_bands'_tops_eV": ["1.42", "2.30 (unfinished)", "2.61 (unfinished)", "2.63 (unfinished)"], "moved_with_spin": false, "rise_in_the_cell's_pressure_from_start_to_top_GPa": 1.14}}, {"cell": 2, "took_the_site_of_a_host_atom": "Ru", "solution_energy_eV": {"r²SCAN": -1.24, "PBEsol": -0.98, "RPBE": -0.95}, "barrier_eV": {"r²SCAN": 1.7, "PBEsol": 1.67, "RPBE": 1.58}, "top_over_the_element_eV": {"r²SCAN": 0.46, "PBEsol": 0.69, "RPBE": 0.63}, "end_over_start_eV": {"r²SCAN": 0.88, "PBEsol": 0.81, "RPBE": 0.82}, "log10_of_the_hop's_rate_per_s": {"100 °C": {"r²SCAN": -10.0, "PBEsol": -9.6, "RPBE": -8.4, "spread": 1.6}, "400 °C": {"r²SCAN": 0.4, "PBEsol": 0.7, "RPBE": 1.3, "spread": 0.9}}, "in_r²SCAN": {"start's_distance_from_the_void_Å": 1.2, "at_the_start": {"neighbours": {"B": {"count": 4, "shortest_Å": 2.34, "mean_Å": 2.57}, "Ru": {"count": 10, "shortest_Å": 2.44, "mean_Å": 2.64}}, "charge_e": 1.25, "volume_Å³": 8.4, "moment_μB": 0.0}, "host_atoms_displaced_over_1_Å_at_the_start": {"B": 5, "Ru": 4}, "rise_in_the_cell's_pressure_on_insertion_GPa": 3.13, "estimated_change_at_a_relaxed_volume_eV": {"solution_energy": -0.12, "barrier": -0.07}, "at_the_top": {"neighbours": {"B": {"count": 2, "shortest_Å": 2.28, "mean_Å": 2.47}, "Ru": {"count": 10, "shortest_Å": 2.37, "mean_Å": 2.78}}, "charge_e": 1.2, "volume_Å³": 9.3, "moment_μB": 0.0}, "moving_most_across_the_top": "the guest", "at_the_end": {"neighbours": {"B": {"count": 4, "shortest_Å": 2.17, "mean_Å": 2.45}, "Ru": {"count": 10, "shortest_Å": 2.41, "mean_Å": 2.73}}, "charge_e": 1.25, "volume_Å³": 8.8, "moment_μB": 0.0}, "jump_Å": 2.2, "neighbours_left_behind": 7, "other_atoms_that_moved_over_1_Å": ["B 3.2", "B 1.7"], "band": [[0.0, 0.0], [0.1, 0.23], [0.3, 1.13], [0.4, 0.36], [1.6], [2.3, 1.34], [2.2, 0.77]], "other_bands'_tops_eV": ["1.61", "2.06 (unfinished)", "2.45 (unfinished)", "2.51 (unfinished)", "2.86 (unfinished)", "3.05 (unfinished)"], "moved_with_spin": false, "rise_in_the_cell's_pressure_from_start_to_top_GPa": 0.82}}, {"cell": 2, "barrier_eV": {"PBEsol": 0.81, "RPBE": 0.9}, "end_over_start_eV": {"PBEsol": 0.73, "RPBE": 0.74}, "log10_of_the_hop's_rate_per_s": {"100 °C": {"r²SCAN": 0.3, "PBEsol": 2.0, "RPBE": 0.7, "spread": 1.7}, "400 °C": {"r²SCAN": 6.1, "PBEsol": 7.1, "RPBE": 6.4, "spread": 1.0}}, "in_r²SCAN": {"start's_distance_from_the_void_Å": 2.9, "at_the_start": {"neighbours": {"B": {"count": 2, "shortest_Å": 2.17, "mean_Å": 2.21}, "Ru": {"count": 10, "shortest_Å": 2.41, "mean_Å": 2.67}}, "charge_e": 1.22, "volume_Å³": 8.7, "moment_μB": 0.0}, "host_atoms_displaced_over_1_Å_at_the_start": {"B": 5, "Ru": 4}, "rise_in_the_cell's_pressure_on_insertion_GPa": 3.65, "estimated_change_at_a_relaxed_volume_eV": {"solution_energy": -0.16, "barrier": 0.01}, "at_the_top": {"neighbours": {"B": {"count": 1, "shortest_Å": 2.26, "mean_Å": 2.26}, "Ru": {"count": 9, "shortest_Å": 2.38, "mean_Å": 2.62}}, "charge_e": 1.19, "volume_Å³": 9.1, "moment_μB": 0.0}, "moving_most_across_the_top": "B, 3.0 Å from the guest", "at_the_end": {"neighbours": {"B": {"count": 2, "shortest_Å": 2.24, "mean_Å": 2.35}, "Ru": {"count": 9, "shortest_Å": 2.38, "mean_Å": 2.63}}, "charge_e": 1.21, "volume_Å³": 9.0, "moment_μB": 0.0}, "jump_Å": 2.02, "neighbours_left_behind": 6, "other_atoms_that_moved_over_1_Å": ["Ru 2.0"], "band": [[0.0, 0.0], [0.2, 0.24], [0.3, 0.61], [1.1, 0.45], [1.8, 0.57], [1.8], [2.0, 0.57]], "other_bands'_tops_eV": ["2.10 (unfinished)", "2.21 (unfinished)", "2.83 (unfinished)"], "moved_with_spin": false, "rise_in_the_cell's_pressure_from_start_to_top_GPa": -0.12}}, {"cell": 3, "solution_energy_eV": {"r²SCAN": -0.92, "PBEsol": -0.95, "RPBE": -0.84}, "barrier_eV": {"r²SCAN": 1.85, "PBEsol": 2.12, "RPBE": 1.77}, "top_over_the_element_eV": {"PBEsol": 1.16}, "end_over_start_eV": {"r²SCAN": 0.67, "PBEsol": 0.86}, "log10_of_the_hop's_rate_per_s": {"100 °C": {"r²SCAN": -12.1, "PBEsol": -15.7, "RPBE": -11.0, "spread": 4.7}, "400 °C": {"r²SCAN": -0.7, "PBEsol": -2.7, "RPBE": -0.1, "spread": 2.6}}, "in_r²SCAN": {"start's_distance_from_the_void_Å": 0.4, "at_the_start": {"neighbours": {"B": {"count": 3, "shortest_Å": 2.21, "mean_Å": 2.26}, "Ru": {"count": 9, "shortest_Å": 2.3, "mean_Å": 2.6}}, "charge_e": 1.18, "volume_Å³": 8.3, "moment_μB": 0.0}, "host_atoms_displaced_over_1_Å_at_the_start": {}, "rise_in_the_cell's_pressure_on_insertion_GPa": 2.51, "estimated_change_at_a_relaxed_volume_eV": {"solution_energy": -0.09, "barrier": -0.14}, "at_the_top": {"neighbours": {"B": {"count": 2, "shortest_Å": 2.12, "mean_Å": 2.24}, "Ru": {"count": 7, "shortest_Å": 2.24, "mean_Å": 2.44}}, "charge_e": 1.09, "volume_Å³": 8.5, "moment_μB": 0.0}, "moving_most_across_the_top": "the guest", "at_the_end": {"neighbours": {"B": {"count": 2, "shortest_Å": 2.3, "mean_Å": 2.51}, "Ru": {"count": 10, "shortest_Å": 2.33, "mean_Å": 2.66}}, "charge_e": 1.16, "volume_Å³": 8.6, "moment_μB": 0.0}, "jump_Å": 2.67, "neighbours_left_behind": 6, "other_atoms_that_moved_over_1_Å": ["B 2.2", "Ru 1.8", "B 1.0"], "band": [[0.0, 0.0], [0.2, 0.27], [0.3, 0.46], [0.4, 0.47], [0.6, 0.3], [0.8, 0.68], [1.4, 1.34], [1.9, 1.73], [2.4, 1.28], [2.6], [2.7, 0.52]], "other_bands'_tops_eV": ["1.74", "1.98", "2.19", "2.13 (unfinished)", "2.28 (unfinished)"], "moved_with_spin": false, "rise_in_the_cell's_pressure_from_start_to_top_GPa": 1.55}}, {"cell": 3, "solution_energy_eV": {"r²SCAN": -1.06, "PBEsol": -0.99, "RPBE": -0.87}, "barrier_eV": {"r²SCAN": 1.85, "PBEsol": 2.03, "RPBE": 1.66}, "top_over_the_element_eV": {"r²SCAN": 0.79, "PBEsol": 1.04, "RPBE": 0.79}, "end_over_start_eV": {"r²SCAN": 1.63, "PBEsol": 1.84, "RPBE": 1.47}, "log10_of_the_hop's_rate_per_s": {"100 °C": {"r²SCAN": -12.1, "PBEsol": -14.6, "RPBE": -9.5, "spread": 5.1}, "400 °C": {"r²SCAN": -0.7, "PBEsol": -2.1, "RPBE": 0.7, "spread": 2.8}}, "in_r²SCAN": {"start's_distance_from_the_void_Å": 0.6, "at_the_start": {"neighbours": {"B": {"count": 2, "shortest_Å": 2.31, "mean_Å": 2.47}, "Ru": {"count": 10, "shortest_Å": 2.31, "mean_Å": 2.59}}, "charge_e": 1.18, "volume_Å³": 8.4, "moment_μB": 0.0}, "host_atoms_displaced_over_1_Å_at_the_start": {}, "rise_in_the_cell's_pressure_on_insertion_GPa": 2.67, "estimated_change_at_a_relaxed_volume_eV": {"solution_energy": -0.11, "barrier": -0.12}, "at_the_top": {"neighbours": {"B": {"count": 1, "shortest_Å": 2.38, "mean_Å": 2.38}, "Ru": {"count": 11, "shortest_Å": 2.34, "mean_Å": 2.81}}, "charge_e": 1.17, "volume_Å³": 9.7, "moment_μB": 0.0}, "moving_most_across_the_top": "the guest", "at_the_end": {"neighbours": {"B": {"count": 3, "shortest_Å": 2.31, "mean_Å": 2.35}, "Ru": {"count": 8, "shortest_Å": 2.32, "mean_Å": 2.54}}, "charge_e": 1.2, "volume_Å³": 8.5, "moment_μB": 0.0}, "jump_Å": 2.13, "neighbours_left_behind": 7, "other_atoms_that_moved_over_1_Å": ["B 1.6", "B 1.5"], "band": [[0.0, 0.0], [0.0, 0.07], [0.1, 0.49], [0.4, 1.39], [1.0, 1.86], [1.9, 1.8], [2.1, 1.65]], "other_bands'_tops_eV": ["2.29 (unfinished)", "2.37 (unfinished)", "2.55 (unfinished)", "2.55 (unfinished)", "2.78 (unfinished)"], "moved_with_spin": false, "rise_in_the_cell's_pressure_from_start_to_top_GPa": 1.33}}], "run_times": ["a search for paths on the learned potential PET-MAD-S 1.6 (109 atoms): 4,494 s on 16 vCPUs (AMD EPYC).", "r²SCAN relaxations and elastic bands in our DFT code, for a guest in a void, 16 runs (109 atoms): 59 to 221 s each on one H100.", "searches for saddles and their ends with a learned potential, and not DFT, 8 runs (109 atoms): 85 to 161 s each on one shared H100.", "searches for lower electronic states, and single points in r²SCAN, PBEsol and RPBE, in our DFT code, 8 runs (108 to 109 atoms): 31 to 110 s each on one H100.", "a search for paths on the learned potential PET-MAD-S 1.6, 2 runs (109 atoms): 2,415 to 2,703 s each on 4 vCPUs (AMD EPYC).", "r²SCAN relaxation of an element's crystal in our DFT code (1 atoms): 10 s on 8 vCPUs (AMD EPYC).", "PBEsol relaxation of an element's crystal in our DFT code (1 atoms): 8 s on 8 vCPUs (AMD EPYC).", "RPBE relaxation of an element's crystal in our DFT code (1 atoms): 8 s on 8 vCPUs (AMD EPYC).", "searches for lower electronic states, and single points in r²SCAN, PBEsol and RPBE, in our DFT code, 2 runs (108 atoms): 33 to 41 s each on one H200."]}